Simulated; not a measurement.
{"formula": "KOsONCl5", "space_group": "P2_1/m", "property": "effective masses", "method": {"name": "r²SCAN+rVV10 without spin–orbit coupling or phonons, as the bare bands' conductivity masses, averaged over each edge's carriers at 300 K", "program": "The DFT code and BoltzTraP2 26.3.1"}, "notes": ["The layers lie in the ab plane.", "A carrier's mass is the harmonic mean over directions.", "The distance to the next band is the least at one k-point, among the states within 0.1 eV of the edge.", "The masses are averaged over magnetic domains.", "Spin–orbit coupling on its heavy atoms can change the masses markedly.", "The moments are held in their order, which a real crystal may have lost at 300 K. Another order, even of nearly the same energy, can halve or double a heavy mass.", "Values are capped at 50 mₑ. A heavier mass is only rough, and the interpolation's noise can make it far too light.", "The remaining notes are on the crystal's structure and ground state.", "Without a U, the gap in r²SCAN+rVV10 of a compound with moments on an open d shell can be several times too narrow.", "The magnetic orders were compared without spin–orbit coupling, which is strong on Os, and can change which is lowest.", "r²SCAN+rVV10 can choose the wrong magnetic order, or give one to a crystal that really has none."], "caution": "Some of these results are doubtful; see the notes after them.", "values": {"electron_mass_mₑ": "over 50", "electron_masses_by_direction_mₑ": {"at 13° from [10−1]": "over 50", "at 23° from [101]": "over 50", "along b": "over 50"}, "electron_mass_within_layers_mₑ": "over 50", "electron_density_of_states_mass_mₑ": 22, "effective_density_of_conduction_states_at_300_K_per_cm3": 2.6e+21, "distance_to_the_next_conduction_band_of_its_spin_eV": 0.0, "hole_mass_mₑ": 5.6, "hole_masses_by_direction_mₑ": {"along b": 2.4, "at 4° from a": 9.1, "at 4° from the normal to the ab plane": "over 50"}, "hole_mass_within_layers_mₑ": 3.8, "hole_density_of_states_mass_mₑ": 9.2, "effective_density_of_valence_states_at_300_K_per_cm3": 7.1e+20, "distance_to_the_next_valence_band_of_its_spin_eV": 0.0}, "structure": {"cell": {"a": 5.763, "b": 6.783, "c": 11.186, "beta": 100.55}, "sites": [["K", "2e", 0.2314, 0.25, 0.4112], ["Os", "2e", 0.0556, 0.25, 0.7705], ["O", "2e", 0.4386, 0.25, 0.9774], ["N", "2e", 0.2842, 0.25, 0.8972], ["Cl", "2e", 0.7555, 0.25, 0.5935], ["Cl", "4f", 0.1594, 0.5049, 0.1544], ["Cl", "4f", 0.2397, 0.007, 0.6705]], "relaxed_in": "r²SCAN+rVV10", "starting_structure": "a calculated one from the Open Quantum Materials Database"}, "ground_state": {"method": "r²SCAN+rVV10", "program": "dft", "energy_above_hull_meV_per_atom": 17, "magnetic_order": "antiferromagnetic"}, "notes_on_the_results": {"notes": ["Electrons: 130 mₑ at 13° from [10−1], 230 at 23° from [101] and 960 along b, with a harmonic mean of 230. Within the layers the mass runs from 160 mₑ along a to 960 along b, with a harmonic mean of 280. Their density-of-states mass, with all bands and valleys, is 21.8 mₑ. At the edge's own wavevector, the next band of its spin lies 0.03 eV higher. Among the states within 0.1 eV of the edge, that vertical distance falls to zero.", "Holes: 2.42 mₑ along b, 9.12 at 4° from a and 70 at 4° from the normal to the ab plane, with a harmonic mean of 5.59. Within the layers the mass runs from 2.42 mₑ along b to 9.16 along a, with a harmonic mean of 3.83. Their density-of-states mass, with all bands and valleys, is 9.25 mₑ. At the edge's own wavevector, the next band of its spin lies 0.03 eV lower. Among the states within 0.1 eV of the edge, that vertical distance falls to zero.", "The gap of these bands, 1.08 eV, is well under HSE06's, 2.03, so their edges may be other states than the real ones, or have other shapes.", "The magnetic cell is twice as large as the crystal's primitive cell. That folds the bands, so the next band can be the same one, brought from another wavevector.", "The remaining notes are on the crystal's structure and ground state.", "Started from a learned potential's guess instead, DFT relaxes the crystal into another form, with space group P2_1/m and 24.91 Å³ per atom, which is 4 meV per atom lower."], "on_the_method": {"known_error": "We have no test on magnets or on bands as narrow as its electrons' and holes', whose masses depend strongly on the functional, and whose real carriers often hop as small polarons."}}, "run_times": {"this_property": ["r²SCAN+rVV10 single point with band energies, 8 runs (36 atoms, 56 k-points, spin-polarised): from 46 s (bands at 2 k-points) to 5.0 min (bands at 160 k-points) on 16 vCPUs, summing to 21 min.", "BoltzTraP2, band interpolation and Boltzmann transport (36 atoms, 26 bands, 558 irreducible k-points): 12 s on 4 vCPUs (Intel Xeon).", "Together these used 5.7 vCPU-hours."]}}